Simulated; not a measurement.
{"formula": "C4O2SCl4", "space_group": "C2/c", "property": "band gap", "method": {"name": "HSE06, without phonons or spin–orbit coupling, but for the values that name the coupling", "program": "dft", "known_error": ""}, "notes": ["Coordinates of k are in the reciprocal axes of the conventional cell."], "structure": {"cell": {"a": 18.113, "b": 7.782, "c": 11.605, "beta": 92.98}, "sites": [["C", "8f", 0.0972, 0.2269, 0.0377], ["C", "8f", 0.099, 0.0545, 0.0401], ["C", "8f", 0.1417, 0.0239, 0.4487], ["C", "8f", 0.1693, 0.0901, 0.8755], ["O", "8f", 0.0865, 0.368, 0.8318], ["O", "8f", 0.2055, 0.4054, 0.9433], ["S", "8f", 0.1418, 0.3011, 0.9135], ["Cl", "8f", 0.0522, 0.3676, 0.1179], ["Cl", "8f", 0.0542, 0.0698, 0.6338], ["Cl", "8f", 0.1561, 0.2379, 0.4439], ["Cl", "8f", 0.2282, 0.0602, 0.7703]], "relaxed_in": "r²SCAN+rVV10", "starting_structure": "a measured one from the Crystallography Open Database"}, "values": {"band_gap_eV": 3.04, "gap_type": "indirect", "valence_top_at": "zone-boundary point k = (0.5, 0.5, 0)", "conduction_bottom_at": "Γ", "least_direct_gap_eV": 3.11, "least_direct_gap_at": "Γ", "band_gap_with_spin_orbit_eV": 3.04}, "ground_state": {"method": "r²SCAN+rVV10", "program": "dft", "energy_above_hull_meV_per_atom": 307, "band_gap_eV": 2.22, "magnetic_order": "none"}, "notes_on_the_results": {"notes": ["Spin–orbit coupling doesn't change the gap in r²SCAN on this structure, and so is taken not to change HSE06's."]}, "run_times": {"this_property": ["HSE06 single point with band energies (44 atoms, 15 k-points, bands at 5 k-points): 35 s on 32 vCPUs (Intel Xeon).", "r²SCAN single point, 2 runs (44 atoms): 5 s (15 k-points) and 15 s (48 k-points) on 16 vCPUs (AMD EPYC).", "r²SCAN single point with band energies, 2 runs (44 atoms, 15 k-points): 14 s (bands at 36 k-points) and 18 s (bands at 50 k-points) on 16 vCPUs (AMD EPYC).", "r²SCAN+SOC single point with band energies (44 atoms, 15 k-points, with a search for the band edges over many further k-points): 31 s on 16 vCPUs (AMD EPYC).", "Together these used 41 vCPU-minutes.", "Of these, the runs added for a study of the band edges with spin–orbit coupling (methods run: r²SCAN, r²SCAN+SOC) used 22 vCPU-minutes.", "A calculation may also rest on runs that weren't added for it."]}}